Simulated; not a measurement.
{"formula": "Na4DyPu3S8", "space_group": "R-3m", "property": "band gap", "method": {"name": "HSE06, without phonons or spin–orbit coupling", "program": "our DFT code", "known_error": "We have no test on such magnets, and in our tests on four magnetic dioxides of actinides HSE06 missed the measured gap by 0.3 eV on average."}, "notes": ["Whether the gap is direct is left open, since the calculated cell is nearly 4 copies of a smaller one, whose bands it folds together.", "Real 4f levels can lie within the gap, and absorb light below it.", "Spin–orbit coupling, which is left out, splits a partly filled f shell, and may change this gap markedly.", "The remaining notes are on the crystal's structure and ground state.", "Dy is calculated as trivalent, with its 4f electrons held in the core, so their moment and levels are left out. Its PAW file is pslibrary's, regenerated with an added f projector that was set by agreement with VASP.", "A partly filled 5f shell has several states in r²SCAN, and a calculation can end in one that is up to 0.1 eV per atom above the lowest, with another gap and another ranking of the magnetic orders.", "r²SCAN puts the filled 5f levels of plutonium too high and the empty ones too low, so the real gap may be much wider than r²SCAN's.", "The ground state's values with spin–orbit coupling are our DFT code's without it, plus the changes that VASP finds in r²SCAN, since our DFT code can't add it with our PAW files that hold 4f electrons in the core.", "r²SCAN can choose the wrong magnetic order, or give one to a crystal that really has none."], "caution": "The crystal's structure or ground state is in some doubt; see the notes after the results.", "structure": {"cell": {"a": 8.115, "c": 19.794}, "sites": [["Na", "3a", 0, 0, 0], ["Na", "9e", 0.5, 0, 0], ["Dy", "3b", 0, 0, 0.5], ["Pu", "9d", 0.5, 0, 0.5], ["S", "6c", 0, 0, 0.2441], ["S", "18h", 0.1641, 0.8359, 0.5765]], "relaxed_in": "r²SCAN", "starting_structure": "a calculated one from the Alexandria database"}, "values": {"band_gap_eV": 2.32, "gap_type": null, "least_direct_gap_eV": null, "band_gap_with_spin_orbit_eV": null}, "ground_state": {"method": "r²SCAN", "program": "our DFT code", "energy_above_hull_meV_per_atom": 0, "band_gap_eV": 0.77, "band_gap_with_spin_orbit_eV": 0.61, "magnetic_order_without_4f_moments": "ferromagnetic", "kind_of_order_is_decided_in_this_method": false}, "notes_on_the_results": {"notes": ["HSE06 with spin–orbit coupling isn't set up here for magnets. The change that the coupling makes in VASP's r²SCAN would leave a gap of 2.17 eV, but what it does to this partly filled shell there needn't hold in HSE06.", "The remaining notes are on the crystal's structure and ground state.", "The ground state's moments on plutonium are the spins alone, without the orbital moments that spin–orbit coupling brings. The real moments on plutonium, and their order, may be quite different, or they may vanish.", "The magnetic order is undecided, since the lowest states are too close to rank with confidence.", "The ground state's band edges weren't searched for again with spin–orbit coupling, so its gap with that may be too wide."]}, "run_times": {"this_property": ["Our DFT code, HSE06 single point with band energies, 2 runs (16 atoms, 3×3×3 k-mesh, bands at 8 k-points, spin-polarised): 9.3 to 14 min each on 16 vCPUs (Intel Xeon).", "Our DFT code, PBEsol+U single point, 2 runs (16 atoms, 9 k-points, spin-polarised): 17 to 40 s each on 4 vCPUs (Intel Xeon).", "Our DFT code, PBEsol+U search for the lowest filling of the orbitals (16 atoms, 9 k-points, spin-polarised, light settings): 1.7 min on 4 vCPUs (Intel Xeon).", "Together these used 6.4 vCPU-hours."]}}